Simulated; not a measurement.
{"formula": "HfS2", "space_group": "R-3m", "property": "point defect", "of": {"defect": "P on S's site", "site": ["S", "6c", 0, 0, 0.3755]}, "method": {"name": "r²SCAN+rVV10 supercell at one k-point, searched from several starting structures in PBEsol, corrected for its size, and set against HSE06's band edges", "program": "VASP 6.6.1, with our DFT code for the band edges and the permittivity, and pydefect 0.10.1 for the correction", "known_error": "Twenty-four acceptors' levels were 0.26 eV from measured ones on average, and mostly too deep; formation energies were 0.5 eV off for Schottky and Frenkel pairs, nearly all in halides, and a like calculation of neutral oxygen vacancies was 0.8 eV off."}, "notes": ["Charges from +3 to −1 were calculated, in a supercell of 48 atoms whose images lie 9.6 Å apart. There, at one mean-value k-point, away from Γ, VASP relaxed 17 defect structures with PBEsol, and then, with r²SCAN+rVV10, the best at each charge that the defect held. A relaxation stops, often at its first step in the second functional, once it is predicted to gain under 4 meV more in the first or 8 meV in the second, and that gain is counted. One that runs out of steps may have up to 50 meV left. The size correction (after Kumagai and Oba) uses a static permittivity of 5 to 36 by axis. Of two sites it is on the one that is lowest at a charge of −1, by 0.03 eV in PBEsol. Its other charges were started only there, and on another site its levels may differ.", "Only the nearest neighbours are listed, so longer bonds may be left out.", "The remaining notes are on the crystal's structure and ground state.", "The gap in r²SCAN+rVV10 is typically 20 to 30% too narrow, by our tests."], "structure": {"cell": {"a": 3.632, "c": 35.655}, "sites": [["Hf", "6c", 0, 0, 0.0824], ["S", "6c", 0, 0, 0.2106], ["S", "6c", 0, 0, 0.3755]], "relaxed_in": "r²SCAN+rVV10", "starting_structure": "a calculated one from the Alexandria database"}, "values": {"host_band_gap_eV": 1.82, "stable_charges": [3, -1], "further_charges_may_be_stable": true, "transition_levels": [{"charges": "+3/-1", "above_valence_band_eV": null, "below_conduction_band_eV": null}], "formation_energy_with_fermi_level_at_valence_band_top_eV": {"+3": null, "+2": null, "+1": null, "0": 1.94, "-1": 2.59}, "formation_energy_with_fermi_level_in_mid_gap_eV": null, "growth_for_these_energies": {"favours_the_defect": "most", "chemical_potentials_from_elements_at_0_K_eV": {"P": -0.44, "S": -1.47}, "in_equilibrium_with": ["solid HfPS from Alexandria"]}, "capture_of_a_carrier": {"charge_before": 0, "captures": "electron", "zero_phonon_line_eV": 1.16, "relaxation_energy_eV": 0.52, "mean_phonon_energy_meV": 24, "huang_rhys_factor": null, "classical_barrier_to_nonradiative_capture_eV": null, "emission_peak_if_radiative_eV": 0.64, "emission_width_at_300_K_eV": 0.4}}, "ground_state": {"method": "r²SCAN+rVV10", "program": "our DFT code", "energy_above_hull_meV_per_atom": 0, "magnetic_order": "none"}, "notes_on_the_results": {"notes": ["Aligned by the mean electrostatic potential, HSE06's valence-band top lies 0.31 eV below r²SCAN+rVV10's, and its conduction-band bottom 0.19 eV above r²SCAN+rVV10's, whose gap is 1.32 eV with the supercell's settings. These values leave out spin–orbit coupling, which hardly changes the ground state's gap. Unless it is said below, a deep level stays put while those edges move, so its depth changes by that edge's shift.", "At a charge of −1, it has 3 Hf at 2.51 Å, where S had 3 Hf at 2.54 Å. At a charge of +3, it has 2 S at 2.18 Å, where S had 3 Hf at 2.54 Å (of which 3 Hf are now 2.82 to 3.92 Å away), and lies 1.5 Å off the site.", "At a charge of +1 it or the atoms near it can rearrange, but the best such structure that was found didn't come out stable: it has 1 S at 2.24 Å and 2 Hf at 2.68 Å, where S had 3 Hf at 2.54 Å (of which 1 Hf is now 2.85 Å away), and lies 0.6 Å off the site, and one S atom has moved 0.9 Å towards the defect's site.", "At a charge of 0 the defect can capture an electron from the conduction-band bottom, which frees 1.16 eV. The atoms then move, by 3.6 amu^½ Å in mass-weighted distance, and give 0.52 eV to phonons, so the emission peaks at 0.64 eV. Of that relaxation, 0.21 eV is the correction for the cell's size, mostly for the ions' polarisation beyond it. The motion and its forces are only those within the cell. By the forces that set off that motion, the phonons' mean energy is 24 meV. That makes the band 0.26 eV wide at half its height in the cold, and 0.40 eV at 300 K. The classical barrier to capture and the Huang–Rhys factor are too sensitive to the small forces that were left on the initial structure to be given. Any error in HSE06's gap passes into these energies. This capture is at the level (0/−1), 0.66 eV above the valence-band top and 1.16 eV below the conduction-band bottom. That isn't among the levels above, since the state at a charge of 0 didn't come out stable. In that state, with one unpaired electron and 49% of the atoms' spin on one P, it has 3 Hf at 2.58 Å, where S had 3 Hf at 2.54 Å. Stiff modes rule the phonons' mean energy, so a Huang–Rhys factor made from it would be a lower bound. In our tests in GaN, this method's emission peaks were 0.15 to 0.9 eV too low.", "Where this defect's charge is +3, an atom has left its site, or a carrier lies some way off, so the defect has no clear centre. The size correction's point charge is then put at whichever of several places, among the defect's parts, makes the correction largest. One point charge describes so extended a defect only roughly, so that energy and its levels are less sure.", "With the Fermi level near enough to the valence-band top its energy may be below zero, and if so it would form until it had pushed the Fermi level back.", "At one or more charges, the potentials at the distant atoms, on which the correction for the supercell's size is aligned, disagree among themselves. So that correction is unusually uncertain there, and the values that it's likeliest to spoil aren't given.", "With two or more holes, this defect may have a lower structure than the search found, since the atoms around it can then bond or move in more ways than were tried. So the values that this is likeliest to change aren't given, and the others are for the structures that were found."]}, "run_times": {"this_property": ["Our DFT code, r²SCAN single point, 2 runs (6 atoms): 6 s (100 k-points) and 9 s (338 k-points) on 4 vCPUs (AMD EPYC).", "Our DFT code, r²SCAN single point with band energies, 4 runs (6 atoms): from 6 s (100 k-points, bands at 39 k-points) to 9 s (100 k-points, bands at 61 k-points) on 4 vCPUs (AMD EPYC), summing to 29 s.", "Our DFT code, HSE06 single point with band energies, 2 runs (6 atoms, 128 k-points): 23 s (bands at 1 k-point) and 40 s (bands at 2 k-points) on 16 vCPUs (AMD EPYC).", "Our DFT code, r²SCAN DFPT Γ-point phonons, permittivity and Born charges with their ground state (6 atoms, 128 k-points, further k-points of its own for the field's response): 25 s on 16 vCPUs (AMD EPYC).", "pydefect, finite-size charge corrections, 27 runs: 2 to 5 s each on 4 vCPUs (AMD EPYC), summing to 92 s.", "Its runs, timed or not, include those on the perfect crystal, and any on an element, but not those behind its hull of competing phases."]}}